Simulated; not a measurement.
{"formula": "CdAlSbS", "space_group": "R3m", "property": "point defect", "of": {"defect": "In on Cd's site"}, "method": {"name": "HSE06 supercell at one k-point, with the atoms held where r²SCAN+rVV10 left them after a search in PBEsol, and corrected for its size", "program": "VASP 6.6.1, with our DFT code for the band gap and the permittivities, and pydefect 0.10.1 for the correction"}, "notes": ["Charges from +1 to −1 were calculated, in a supercell of 48 atoms whose images lie 11.2 Å apart. There, at one mean-value k-point, away from Γ, VASP relaxed eleven defect structures with PBEsol, and then, with r²SCAN+rVV10, the best at each charge that the defect held. A relaxation stops, often at its first step in the second functional, once it is predicted to gain under 4 meV more in the first or 8 meV in the second, and that gain is counted. One that runs out of steps may have up to 50 meV left. The size correction (after Kumagai and Oba) uses a static permittivity of 10.4 to 10.7 by axis.", "Only the nearest neighbours are listed, so longer bonds may be left out.", "A shallow level's depth isn't the hybrid's own, since the model takes its mass and permittivity from the study in r²SCAN.", "The remaining notes are on the crystal's structure and ground state.", "Without spin–orbit coupling, a narrow gap in r²SCAN+rVV10 of a compound of Sb, Te, Hg or Tl can be too wide as well as too narrow.", "With spin–orbit coupling a gap in r²SCAN+rVV10 is usually too narrow, so it needn't be nearer the real one than the gap without."], "values": {"host_band_gap_eV": 1.05, "stable_charges": [1, 0], "further_charges_may_be_stable": true, "transition_levels": [{"charges": "+1/0", "above_valence_band_eV": 1.02, "below_conduction_band_eV": 0.02, "kind": "shallow donor"}]}, "structure": {"cell": {"a": 4.267, "c": 20.548}, "sites": [["Cd", "3a", 0, 0, 0], ["Al", "3a", 0, 0, 0.4883], ["Sb", "3a", 0, 0, 0.8657], ["S", "3a", 0, 0, 0.3769]], "relaxed_in": "r²SCAN+rVV10", "starting_structure": "a calculated one, made by putting other elements into a structure from the Materials Project or the Crystallography Open Database and relaxing it with the learned potential PET-OMat"}, "ground_state": {"method": "r²SCAN+rVV10", "program": "our DFT code", "energy_above_hull_meV_per_atom": 36, "magnetic_order": "none"}, "notes_on_the_results": {"notes": ["VASP then ran HSE06 on four of the defect's structures and on the perfect cell, with the atoms held. Those are the states that were stable in r²SCAN or might become so, and the hybrid hasn't tested any other charge. The valence-band top is the perfect cell's highest level, moved by r²SCAN's step from its k-point to the true top, and the gap of 1.0 eV is HSE06's by our DFT code. These values leave out spin–orbit coupling, which narrows the ground state's gap by 0.20 eV.", "As the Fermi level rises through the gap, the defect's charge goes from +1 to 0. (+1/0) is shallow: no deeper state of its electron was found, and a hydrogen-like model with a calculated band mass of 0.18 free-electron masses binds it by roughly 0.022 eV. No negative state was found to be stable in the gap (but no starting structure put a second electron into the first one's distortion).", "Counting from the valence-band top, the study from r²SCAN+rVV10's energies, in the same gap, has (+1/0) at 0.93 eV. That study's energy at a charge of 0 isn't plain r²SCAN's, whose self-interaction tends to spread a carrier. The trapped electron's energy is taken from its orbital, as calculated in the same structure without that carrier. Not all of that study's levels are settled.", "At a charge of +1, it has 3 S at 2.57 Å and 1 Sb at 2.76 Å, where Cd had 3 S at 2.62 Å and 1 Sb at 2.76 Å."], "on_the_method": {"known_error": "Twenty donors' levels were 0.13 eV from measured ones on average, but the eight deeper than 0.1 eV were 0.3 off and the worst 1.2."}}, "run_times": {"this_property": ["Our DFT code, r²SCAN single point, 2 runs (4 atoms): 5 s (108 k-points) and 8 s (392 k-points) on 4 vCPUs.", "Our DFT code, r²SCAN single point with band energies, 4 runs (4 atoms, 242 k-points): from 4 s (bands at 12 k-points) to 12 s (bands at 150 k-points) on 4 vCPUs, summing to 28 s.", "Our DFT code, HSE06 single point with band energies (4 atoms, 196 k-points, bands at 1 k-point): 20 s on 16 vCPUs (AMD EPYC 9R45).", "Our DFT code, r²SCAN single point with band energies (4 atoms, 196 k-points, bands at 4 k-points): 3 s on 4 vCPUs (Intel Xeon 6975P-C).", "Our DFT code, r²SCAN DFPT Γ-point phonons, permittivity and Born charges with their ground state (4 atoms, 392 k-points, further k-points of its own for the field's response): 3.9 min on 4 vCPUs (Intel Xeon Platinum 8259CL).", "pydefect, finite-size charge corrections, 18 runs: 2 to 3 s each on 4 vCPUs (AMD EPYC), summing to 48 s.", "Its runs, timed or not, include those on the perfect crystal, and the semilocal search for the defect's structures."]}}